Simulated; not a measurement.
{"formula": "Fe3B", "space_group": "Cmcm", "property": "Bader charges", "method": {"name": "r²SCAN, with Bader's analysis of the density", "program": "our DFT code", "known_error": "In our tests on over 100 crystals, our DFT code's and VASP's mean charges of an element differed by 0.01 e in the median, and by about 0.3 e at most, in perchlorates, where our DFT code's match a calculation with all the electrons."}, "notes": ["Sites are numbered by element in the order of the structure's list, and are given only where an element's atoms differ by 0.05 e or more.", "A Bader charge is not an oxidation state: in a salt it's usually smaller, and in an alloy it also counts how the atoms share the space.", "Our own script averages the atoms' charges, and gives any maximum of the density on a bond between two like atoms of a non-metal or metalloid to those atoms.", "Electrons between the atoms, as in an electride, count as an atom's unless the density has a maximum there.", "The remaining notes are on the crystal's structure and ground state.", "r²SCAN puts the magnetic metals Cr, Fe and Co too low in energy beside many of their compounds, so one that has been made can seem unstable, most of all where that element is among its competing phases.", "r²SCAN can give a metal moments that are too large, or that the real one lacks, and can choose the wrong order."], "values": {"mean_charges_e": {"Fe": 0.27, "B": -0.81}, "charges_of_unlike_sites_e": {"Fe1": 0.39, "Fe2": 0.21}, "mean_basin_volumes_Å3": {"Fe": 10.4, "B": 8.6}}, "structure": {"cell": {"a": 2.93, "b": 8.169, "c": 6.637}, "sites": [["Fe", "4c", 0, 0.0528, 0.25], ["Fe", "8f", 0, 0.3553, 0.0571], ["B", "4c", 0, 0.7584, 0.25]], "relaxed_in": "r²SCAN", "starting_structure": "a calculated one from the Alexandria database"}, "ground_state": {"method": "r²SCAN", "program": "our DFT code", "energy_above_hull_meV_per_atom": 15, "magnetic_order": "ferromagnetic"}, "run_times": {"this_property": ["Our DFT code, r²SCAN single point with Bader charges (8 atoms, 1,080 k-points, spin-polarised): 34 s on 16 vCPUs (AMD EPYC)."]}}